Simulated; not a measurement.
{"formula": "KPdPS4", "space_group": "P4_2/mnm", "property": "band gap", "method": {"name": "HSE06, without phonons or spin–orbit coupling, but for the values that name the coupling", "program": "dft", "known_error": "In our tests on nine compounds of Pd, Pt or Ir without moments, none an oxide, fluoride or chloride, HSE06 missed the measured gap by 0.3 eV on average, either way."}, "notes": ["The remaining notes are on the crystal's structure and ground state.", "A real form can lie above another if it is made at high pressure or temperature. DFT can also misrank two forms, as r²SCAN puts rutile above anatase, and hcp Co above bcc."], "values": {"band_gap_eV": 2.64, "gap_type": "direct", "valence_top_at": "Γ", "conduction_bottom_at": "Γ", "least_direct_gap_eV": 2.64, "band_gap_with_spin_orbit_eV": 2.63}, "structure": {"cell": {"a": 8.573, "c": 10.378}, "sites": [["K", "4d", 0, 0.5, 0.25], ["Pd", "2a", 0, 0, 0], ["Pd", "2b", 0, 0, 0.5], ["P", "4f", 0.2492, 0.2492, 0], ["S", "8i", 0.2288, 0.4873, 0], ["S", "8j", 0.1426, 0.1426, 0.1524]], "relaxed_in": "r²SCAN+rVV10", "starting_structure": "a calculated one from the Materials Project"}, "ground_state": {"method": "r²SCAN+rVV10", "program": "dft", "energy_above_hull_meV_per_atom": 8, "band_gap_eV": 1.65, "magnetic_order": "none"}, "notes_on_the_results": {"notes": ["The valence bands are as high at M, to within 0.01 eV.", "The gap with spin–orbit coupling is HSE06's, less the 0.01 eV that the coupling takes from the gap in r²SCAN on this structure.", "The remaining notes are on the crystal's structure and ground state.", "The crystal lies 8 meV per atom above another structure of this formula, one from OQMD in space group I4/mcm."]}, "run_times": {"this_property": ["HSE06 single point with band energies (28 atoms, 3×3×3 k-mesh, bands at 5 k-points): 47 s on 32 vCPUs (AMD EPYC).", "r²SCAN single point, 2 runs (28 atoms): 18 s (3×3×3 k-mesh) and 27 s (54 k-points) on 4 vCPUs (AMD EPYC).", "r²SCAN single point with band energies, 2 runs (28 atoms, 3×3×3 k-mesh): 11 s (bands at 10 k-points) and 13 s (bands at 16 k-points) on 16 vCPUs (AMD EPYC).", "r²SCAN+SOC single point with band energies (28 atoms, 3×3×3 k-mesh, with a search for the band edges over many further k-points): 32 s on 16 vCPUs (AMD EPYC).", "Together these used 43 vCPU-minutes.", "Of these, the runs added for a study of the band edges with spin–orbit coupling (methods run: r²SCAN, r²SCAN+SOC) used 18 vCPU-minutes.", "A calculation may also rest on runs that weren't added for it."]}}